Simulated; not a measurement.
{"formula": "Li4NiOsO6", "space_group": "C2", "property": "altermagnetism and spin splitting", "method": {"name": "r²SCAN+U (U = 2.4 eV on Ni)", "program": "dft", "known_error": "Its classing of a given order agreed with a second analysis for all 137 antiferromagnets in our tests, so it is as sure as the calculated order and structure."}, "notes": ["The values leave out spin–orbit coupling.", "The remaining notes are on the crystal's structure and ground state.", "The magnetic orders were compared without spin–orbit coupling, which is strong on Os, and can change which is lowest.", "r²SCAN+U can choose the wrong magnetic order, or give one to a crystal that really has none."], "caution": "The crystal's structure or ground state is in some doubt; see the notes after the results.", "values": {"is_altermagnet": false, "largest_spin_moment_within_a_sphere_μB": 1.62}, "structure": {"cell": {"a": 5.071, "b": 8.829, "c": 5.033, "beta": 109.72}, "sites": [["Li", "2a", 0, 0, 0], ["Li", "2a", 0, 0.3175, 0], ["Li", "2a", 0, 0.6764, 0], ["Li", "2b", 0, 0.1672, 0.5], ["Ni", "2b", 0, 0.8291, 0.5], ["Os", "2b", 0, 0.497, 0.5], ["O", "4c", 0.2296, 0.6562, 0.7354], ["O", "4c", 0.2348, 0.4936, 0.2751], ["O", "4c", 0.2393, 0.3422, 0.7384]], "relaxed_in": "r²SCAN+U (U = 2.4 eV on Ni)", "starting_structure": "a calculated one from the Open Quantum Materials Database"}, "ground_state": {"method": "r²SCAN+U", "program": "dft", "energy_above_hull_meV_per_atom": 4, "magnetic_order": "antiferromagnetic"}, "notes_on_the_results": {"notes": ["In the calculated order, spins are opposed in 1/3 of the Ni–Os pairs at 2.94 Å. The real crystal's pattern can be another.", "It isn't an altermagnet, since a translation takes one spin's atoms to the other's, which makes the two spins' bands the same at every k-point. None of the orders that were searched is one.", "The remaining notes are on the crystal's structure and ground state.", "The crystal has moments on Os, which has no U, and in our tests on such compounds so narrow a gap in r²SCAN+U was typically a seventh of HSE06's."]}}